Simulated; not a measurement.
{"formula": "ScFe6Al6", "space_group": "Immm", "property": "Bader charges", "method": {"name": "r²SCAN, with Bader's analysis of the density", "program": "our DFT code", "known_error": "In our tests on over 100 crystals, our DFT code's and VASP's mean charges of an element differed by 0.01 e in the median, and by about 0.3 e at most, in perchlorates, where our DFT code's match a calculation with all the electrons."}, "notes": ["Sites are numbered by element in the order of the structure's list, and are given only where an element's atoms differ by 0.05 e or more.", "A Bader charge is not an oxidation state: in a salt it's usually smaller, and in an alloy it also counts how the atoms share the space.", "Our own script averages the atoms' charges, and gives any maximum of the density on a bond between two like atoms of a non-metal or metalloid to those atoms.", "Electrons between the atoms, as in an electride, count as an atom's unless the density has a maximum there.", "The remaining notes are on the crystal's structure and ground state.", "r²SCAN can give a metal moments that are too large, or that the real one lacks, and can choose the wrong order."], "structure": {"cell": {"a": 4.931, "b": 8.484, "c": 8.528}, "sites": [["Sc", "2a", 0, 0, 0], ["Fe", "4h", 0, 0.2596, 0.5], ["Fe", "8k", 0.25, 0.25, 0.25], ["Al", "4g", 0, 0.3333, 0], ["Al", "4i", 0, 0, 0.3437], ["Al", "4j", 0.5, 0, 0.1854]], "relaxed_in": "r²SCAN", "starting_structure": "a calculated one from the Materials Project"}, "values": {"mean_charges_e": {"Sc": 1.52, "Fe": -1.31, "Al": 1.05}, "charges_of_unlike_sites_e": {"Fe1": -1.15, "Fe2": -1.38, "Al1": 1.0, "Al2": 1.09, "Al3": 1.06}, "mean_basin_volumes_Å3": {"Sc": 11.2, "Fe": 17.5, "Al": 10.4}}, "ground_state": {"method": "r²SCAN", "program": "our DFT code", "energy_above_hull_meV_per_atom": 0, "magnetic_order": "ferromagnetic"}, "run_times": {"this_property": ["Our DFT code, r²SCAN single point with Bader charges (13 atoms, 576 k-points, spin-polarised): 48 s on 16 vCPUs (AMD EPYC)."]}}